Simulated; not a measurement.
{"formula": "LiScSiO4", "space_group": "Pnma", "property": "effective masses", "method": {"name": "r²SCAN without spin–orbit coupling or phonons, as the bare bands' conductivity masses, averaged over each edge's carriers at 300 K", "program": "The DFT code and BoltzTraP2 26.3.1"}, "notes": ["A carrier's mass is the harmonic mean over directions.", "The distance to the next band is the least at one k-point, among the states within 0.1 eV of the edge.", "Coordinates of k are in the reciprocal axes of the conventional cell.", "The remaining notes are on the crystal's structure and ground state.", "The gap in r²SCAN is typically 20 to 30% too narrow, by our tests."], "caution": "Some of these results are doubtful; see the notes after them.", "structure": {"cell": {"a": 10.414, "b": 5.97, "c": 4.807}, "sites": [["Li", "4a", 0, 0, 0], ["Sc", "4c", 0.2256, 0.25, 0.4924], ["Si", "4c", 0.4094, 0.25, 0.9314], ["O", "4c", 0.0528, 0.25, 0.699], ["O", "4c", 0.4004, 0.25, 0.2646], ["O", "8d", 0.1679, 0.5393, 0.2824]], "relaxed_in": "r²SCAN", "starting_structure": "a measured one from the Crystallography Open Database"}, "values": {"electron_mass_mₑ": 3.8, "electron_masses_by_direction_mₑ": {"along b": 2.2, "along a": 5.0, "along c": 7.8}, "electron_density_of_states_mass_mₑ": 3.7, "effective_density_of_conduction_states_at_300_K_per_cm3": 1.8e+20, "conduction_bottom_at": "Γ", "distance_to_the_next_conduction_band_eV": 0.0, "hole_mass_mₑ": 3.6, "hole_masses_by_direction_mₑ": {"along b": 1.3, "along c": 17, "along a": 37}, "hole_density_of_states_mass_mₑ": 11, "effective_density_of_valence_states_at_300_K_per_cm3": 9.5e+20, "valence_top_at": "zone-boundary point k = (0.5, 0, 0.5)", "distance_to_the_next_valence_band_eV": 0.0}, "ground_state": {"method": "r²SCAN", "program": "dft", "energy_above_hull_meV_per_atom": 0, "magnetic_order": "none"}, "notes_on_the_results": {"notes": ["The valence band comes within 0.02 eV of its top at Γ too.", "Two bands meet at the valence top."], "on_the_method": {"known_error": "We have no test on bands as narrow as its electrons' and holes', whose masses depend strongly on the functional, and whose real carriers often hop as small polarons."}}, "run_times": {"this_property": ["r²SCAN single point with band energies, 5 runs (28 atoms, 36 k-points): from 7 s (bands at 42 k-points) to 20 s (bands at 320 k-points) on 16 vCPUs (AMD EPYC), summing to 74 s.", "r²SCAN single point with band energies (28 atoms, 36 k-points, bands at 1 k-point): 12 s on 4 vCPUs (AMD EPYC).", "BoltzTraP2, band interpolation and Boltzmann transport (28 atoms, 13 bands, 508 irreducible k-points): 5 s on 4 vCPUs (AMD EPYC).", "Together these used 21 vCPU-minutes."]}}